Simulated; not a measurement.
{"formula": "Na2Zn2Si2O7", "space_group": "Ama2", "property": "orbital make-up of the electronic states", "method": {"name": "r²SCAN, with Löwdin's projections of the states", "program": "our DFT code", "known_error": "In our tests on 61 crystals, our DFT code and VASP agreed within 0.05 eV on a centre and 1 point on a share nine times in ten, but another choice of orbitals often changes a share by 10 to 60% of itself, and typically moves a centre by 0.1 eV, or by 0.3 for an early metal's d and 0.7 for a metal's p."}, "notes": ["Our DFT code projects the states on free atoms' orbitals, made orthogonal by Löwdin's method, and our own script averages over energy, so counts and shares are approximate.", "A shell's centre is the mean energy of the middle 80% of its filled states, over all its element's atoms, and its marks are the means around their 10% and 90% points. Its count includes its share of the bonds, so a formally empty shell has one too.", "What a shell has below the lowest energy that is counted, as in the 2s bands of N, O and F, is left out, so its count can be short.", "In our tests against measurement (in arXiv:1505.05245 and arXiv:2007.11150), r²SCAN put the d states of Zn and Cd 1.6 to 3.2 eV too high.", "Energies are from the valence-band top, and states are counted down to −12 eV, or −17 for Zn 3d. A shell may have gaps between its marks, so its centre is a mean and needn't be a level. Weight in a distant band can pull a mark far out, and the centre too.", "The shares of the highest filled and the lowest empty state are means over any states that are degenerate with them. Those within 0.3 eV can differ, since a flatter band nearby can outweigh that state.", "The remaining notes are on the crystal's structure and ground state.", "The gap in r²SCAN is typically 20 to 30% too narrow, by our tests."], "caution": "Some of these results are doubtful; see the notes after them.", "structure": {"cell": {"a": 13.634, "b": 9.2, "c": 5.089}, "sites": [["Na", "4a", 0, 0, 0], ["Na", "4b", 0.25, 0.0361, 0.0139], ["Zn", "8c", 0.0801, 0.2141, 0.5474], ["Si", "8c", 0.1403, 0.3787, 0.0407], ["O", "4b", 0.25, 0.312, 0.1173], ["O", "8c", 0.0625, 0.2636, 0.1735], ["O", "8c", 0.1271, 0.3875, 0.7266], ["O", "8c", 0.1285, 0.036, 0.6785]], "relaxed_in": "r²SCAN", "starting_structure": "a calculated one from the Materials Project"}, "values": {"filled_shells": {"Zn 3d": {"electrons_per_atom": 9.9, "centre_eV": -3.95, "lower_mark_eV": -5.1, "upper_mark_eV": -1.6}, "Si 3p": {"electrons_per_atom": 0.9, "centre_eV": -4.01, "lower_mark_eV": -5.9, "upper_mark_eV": -1.6}, "O 2p": {"electrons_per_atom": 5.3, "centre_eV": -2.45, "lower_mark_eV": -5.5, "upper_mark_eV": -0.4}}, "shares_within_0.3_eV_of_the_valence_band_top_percent": {"O 2p": 86, "Zn 3d": 12, "the rest": 2}, "shares_within_0.3_eV_of_the_conduction_band_bottom_percent": {"O 2p": 6, "the rest": 93}, "shares_of_the_highest_filled_state_percent": {"O 2p": 87, "Zn 3d": 12, "the rest": 1}, "shares_of_the_lowest_empty_state_percent": {"O 2p": 3, "the rest": 96}}, "ground_state": {"method": "r²SCAN", "program": "our DFT code", "energy_above_hull_meV_per_atom": 0, "magnetic_order": "none"}, "notes_on_the_results": {"notes": ["The rest of the states lies in shells that aren't named, such as most elements' outer s, or in no orbital, as between the atoms. At the conduction-band bottom it is so large that the named shells are a poor description. Most metals' empty p shells aren't projected on, so their neighbours' counts and shares take in part of that weight."]}, "run_times": {"this_property": ["Our DFT code, r²SCAN single point with density of states (26 atoms, 108 k-points, 676-point k-mesh for the density of states): 69 s on 16 vCPUs (AMD EPYC)."]}}